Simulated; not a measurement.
{"formula": "NbV2O6", "space_group": "P1", "property": "phonon spectrum", "method": {"name": "harmonic phonons by finite displacements in r²SCAN+U", "program": "The DFT code for the forces and phonopy 4.13 for the dynamical matrices, with our own scripts for the force constants, their interpolation and the sums", "known_error": "In our tests of r²SCAN on magnetic insulators, mostly with a U, the highest optical frequency at Γ, without any longitudinal shift, was typically 1% from the measured one and at worst 35% (17 crystals), and the entropy, which lacks the spins' part, up to 22% too low (4). Those tests had phonopy's usual interpolation, and not this one, which hasn't been tested against measurement. It's least sure for the softest sound waves, which it can make too stiff or too soft, and so for the displacements, above all in layers, chains or molecules."}, "notes": ["The force constants are from frozen waves at 8 distinct wavevectors, on a superlattice that is at least 7 Å across.", "The LO–TO splitting is from Born charges and ε∞ found by perturbation theory with PBEsol+U, on the crystal as relaxed in PBEsol+U, with a U of 2.4 eV on V, so the longitudinal modes and the highest frequency are less sure than the rest.", "The optical frequencies at Γ are without the shift of the longitudinal modes.", "On a superlattice under 10 Å across the displacements may be off by 5% or more, since it has few of the long waves on which they rest.", "The sums over the modes are given whether or not the crystal survives to each temperature, and leave out anharmonicity, thermal expansion and the spins' part.", "An instability between the calculated wavevectors could be missed, as could a weak one to a uniform strain.", "The Debye temperature is that of a Debye spectrum with the same mean frequency, and can lie far from the usual one, which rests on the sound waves.", "Wavevectors q are in the reciprocal axes of the conventional cell.", "The remaining notes are on the crystal's structure and ground state.", "In our tests on oxides, the gap in r²SCAN with a U missed measured ones by 0.5 eV on average, and was about as often too wide as too narrow.", "r²SCAN+U can choose the wrong magnetic order, or give one to a crystal that really has none."], "values": {"has_imaginary_modes": false, "highest_frequency_cm-1": 879, "optical_frequencies_at_gamma_cm-1": [176, 184, 200, 210, 263, 266, 287, 306, 324, 334, 355, 378, 393, 406, 420, 457, 502, 510, 568, 583, 641, 660, 703, 810], "highest_longitudinal_frequency_at_gamma_cm-1": 873, "frequencies_at_zone_boundary_cm-1": {"q = (0, 1/2, 0)": [77, 104, 155, 165, 175, 200, 212, 252, 270, 282, 297, 316, 331, 345, 358, 383, 411, 470, 489, 507, 515, 588, 636, 647, 699, 715, 825], "q = (0, 0, 1/2)": [93, 117, 123, 141, 180, 216, 229, 241, 253, 292, 305, 324, 332, 357, 376, 412, 431, 438, 472, 504, 574, 582, 613, 641, 695, 717, 845], "q = (1/2, 0, 1/2)": [94, 144, 180, 183, 212, 235, 247, 267, 287, 301, 322, 332, 346, 378, 383, 405, 428, 454, 463, 490, 515, 585, 613, 645, 728, 824, 872], "q = (0, 1/2, 1/2)": [97, 120, 139, 164, 174, 207, 212, 246, 268, 286, 295, 307, 322, 343, 357, 394, 415, 443, 500, 515, 530, 566, 620, 654, 691, 717, 839], "q = (1/2, 1/2, 1/2)": [101, 126, 163, 194, 195, 225, 240, 263, 276, 298, 314, 326, 363, 378, 396, 416, 425, 446, 464, 490, 515, 566, 615, 651, 732, 825, 878], "q = (1/2, 0, 0)": [117, 139, 156, 185, 188, 225, 244, 271, 297, 313, 325, 353, 357, 370, 380, 402, 424, 436, 454, 479, 497, 571, 626, 653, 727, 832, 869], "q = (1/2, 1/2, 0)": [127, 139, 174, 193, 200, 221, 246, 249, 289, 301, 329, 338, 357, 363, 391, 420, 423, 448, 471, 482, 503, 585, 613, 641, 730, 832, 874]}, "dispersion_cm-1": {"(ζ, 0, 0)": {"ζ = 0": [0, 0, 0, 176, 184, 203, 212, 265, 269, 287, 314, 324, 340, 355, 378, 397, 419, 420, 458, 507, 515, 568, 641, 650, 681, 806, 835], "ζ = 1/4*": [81, 95, 150, 175, 204, 221, 250, 258, 288, 298, 319, 322, 347, 370, 385, 402, 406, 428, 451, 496, 503, 566, 630, 656, 710, 821, 846], "ζ = 1/2": [117, 139, 156, 185, 188, 225, 244, 271, 297, 313, 325, 353, 357, 370, 380, 402, 424, 436, 454, 479, 497, 571, 626, 653, 727, 832, 869]}, "(0, ζ, 0)": {"ζ = 0": [0, 0, 0, 177, 184, 202, 212, 266, 275, 287, 307, 326, 349, 355, 385, 401, 420, 440, 471, 505, 525, 583, 638, 658, 689, 721, 822], "ζ = 1/4*": [53, 75, 117, 160, 176, 198, 227, 252, 268, 291, 302, 323, 334, 358, 367, 388, 415, 461, 483, 505, 517, 587, 638, 652, 693, 718, 824], "ζ = 1/2": [77, 104, 155, 165, 175, 200, 212, 252, 270, 282, 297, 316, 331, 345, 358, 383, 411, 470, 489, 507, 515, 588, 636, 647, 699, 715, 825]}, "(0, 0, ζ)": {"ζ = 0": [0, 0, 0, 176, 185, 203, 212, 265, 283, 288, 307, 332, 338, 373, 383, 395, 411, 447, 477, 505, 556, 579, 621, 641, 690, 710, 839], "ζ = 1/4*": [57, 65, 109, 161, 179, 198, 222, 259, 271, 291, 307, 326, 336, 360, 381, 404, 426, 443, 473, 504, 567, 580, 618, 641, 693, 713, 842], "ζ = 1/2": [93, 117, 123, 141, 180, 216, 229, 241, 253, 292, 305, 324, 332, 357, 376, 412, 431, 438, 472, 504, 574, 582, 613, 641, 695, 717, 845]}}, "density_of_states": {"bin_width_cm-1": 50, "percent_of_modes": [0, 2, 7, 8, 9, 10, 11, 10, 8, 7, 5, 4, 6, 2, 4, 1, 4, 2]}, "mean_frequency_cm-1": 396, "mean_frequency_by_element_cm-1": {"Nb": 253, "V": 311, "O": 448}, "debye_temperature_of_the_mean_frequency_K": 760, "widest_gap_cm-1": 0, "zero_point_energy_meV_per_atom": 73.6, "vibrational_free_energy_meV_per_atom": {"50 K": 74, "100 K": 73, "200 K": 66, "298 K": 53, "600 K": -23, "1000 K": -178}, "vibrational_entropy_J_per_K_mol_atoms": {"50 K": 0.6, "100 K": 3.0, "200 K": 9.8, "298 K": 16.3, "600 K": 30.9, "1000 K": 42.9}, "isochoric_heat_capacity_J_per_K_mol_atoms": {"50 K": 1.6, "100 K": 6.1, "200 K": 13.9, "298 K": 18.3, "600 K": 22.8, "1000 K": 24.1}, "isochoric_specific_heat_at_298_K_J_per_g_K": 0.565, "mean_on_site_force_constant_N_per_m": {"Nb": 495, "V": 355, "O": 227}, "rms_displacement_along_one_axis_at_298_K_Å": {"Nb": 0.058, "V": 0.06, "O": 0.079}, "rms_displacement_along_one_axis_at_0_K_Å": {"Nb": 0.032, "V": 0.037, "O": 0.055}, "rms_displacement_by_axis_at_298_K_Å": {"Nb": {"a": 0.06, "b": 0.063, "c": 0.053}, "V": {"a": 0.057, "b": 0.059, "c": 0.063}, "O": {"a": 0.081, "b": 0.078, "c": 0.076}}}, "structure": {"cell": {"a": 3.711, "b": 5.093, "c": 6.162, "alpha": 67.98, "beta": 78.98, "gamma": 73.45}, "sites": [["Nb", "1a", 0, 0, 0], ["V", "1a", 0.3406, 0.2133, 0.3736], ["V", "1a", 0.9688, 0.6927, 0.5639], ["O", "1a", 0.1274, 0.277, 0.6838], ["O", "1a", 0.1777, 0.6304, 0.2644], ["O", "1a", 0.4741, 0.1386, 0.0553], ["O", "1a", 0.4928, 0.7565, 0.5475], ["O", "1a", 0.892, 0.1128, 0.3434], ["O", "1a", 0.9295, 0.7655, 0.857]], "relaxed_in": "r²SCAN+U (U = 1 eV on V)", "starting_structure": "a calculated one from the Alexandria database"}, "ground_state": {"method": "r²SCAN+U", "program": "dft", "energy_above_hull_meV_per_atom": 69, "magnetic_order": "antiferromagnetic"}, "notes_on_the_results": {"notes": ["For the interpolation, each force constant, apart from the dipoles' part, which is summed by Ewald's method, is shared among its pair's periodic images, with weights that fall as the seventh power of their distance, and the shares are then adjusted to meet Born and Huang's conditions of rotational invariance and zero stress. That leaves the modes at the superlattice's own wavevectors as they were calculated.", "The zone's boundary is listed only where a wave doubles the cell. The softest mode there has 43% of its kinetic energy on Nb, 30% on V and 27% on O, and moves the atoms mostly along a.", "The spectrum has no gap wider than 6 cm⁻¹.", "The forces are those of its calculated antiferromagnetic order at 0 K.", "The dispersion's lines are in the reciprocal axes of the conventional cell, and run from Γ up to the wave that doubles the primitive cell. A point with * is interpolated, which is least sure for the lowest branches, and can make a real mode imaginary, or an imaginary one real. At ζ = 0 the longitudinal modes have their shift for that direction. On a superlattice under 10 Å across, a low mode with * can be off by half or more, as one was in our test of HfVGe."]}, "run_times": {"this_property": ["r²SCAN+U single point, 244 runs (spin-polarised): from 13 s (18 atoms, 144 k-points) to 94 s (36 atoms, 72 k-points) on 16 vCPUs, summing to 2.9 h.", "PBEsol+U single point, 4 runs (18 atoms, spin-polarised): from 15 s (36 k-points, light settings) to 23 s (48 k-points) on 4 vCPUs (AMD EPYC), summing to 75 s.", "PBEsol+U single point (18 atoms, 210 k-points, spin-polarised): 27 s on 16 vCPUs (AMD EPYC).", "PBEsol+U search for the lowest filling of the orbitals, 2 runs (18 atoms, 12 k-points, spin-polarised, light settings): 7 to 21 s each on 4 vCPUs (AMD EPYC).", "PBEsol+U relaxation (18 atoms, 48 k-points, spin-polarised, 7 steps): 26 s on 16 vCPUs (AMD EPYC).", "PBEsol+U single point with band energies, 3 runs (18 atoms, 210 k-points, spin-polarised): from 29 s (bands at 15 k-points) to 51 s (bands at 185 k-points) on 16 vCPUs (AMD EPYC), summing to 1.9 min.", "PBEsol+U DFPT permittivity and Born charges with their ground state (18 atoms, 120 k-points, further k-points of its own for the field's response, spin-polarised): 59 s on 16 vCPUs (AMD EPYC).", "phonopy, phonon spectrum and thermal properties from given force constants (9 atoms): 5 s on 4 vCPUs (AMD EPYC).", "phonopy, phonon spectrum and thermal properties from given force constants (9 atoms): 32 s on 1 vCPU (Intel Xeon).", "phonopy, phonon density of states from given force constants (9 atoms): 14 s on 1 vCPU (Intel Xeon).", "phonopy, phonon dispersion from given force constants (9 atoms): 1 s on 1 vCPU (Intel Xeon).", "Together these used 48 vCPU-hours."]}}